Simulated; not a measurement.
{"series": "Ions by the loss of X from ScEt2X, in the gas", "what_changes": "the ligand X", "about": "These values are gathered from the members' own records, and the series may have further members that aren't given here. A pair of members is compared in the methods that have both. The methods disagree on it if two put it in opposite orders, each by more than any stated margin, and it's otherwise too close to tell if one is within that margin. Signs are counted likewise. A percentage is null where the mean size is within the margin. Agreement between methods doesn't show that they're right.", "quantities": [{"quantity": "the threshold at 0 K of dissociative attachment, with the electron on what is lost, in eV", "methods_and_checks": ["A threshold is the least energy that an electron has to bring for the parts at rest, with no barrier or resonance calculated, and a negative one means that the step gives out energy. Single points in PySCF, in a triple-zeta basis with diffuse functions (quadruple zeta for CCSD(T)), on ωB97X-D3(BJ) structures, with a shared spin–orbit shift and, unless the value is vertical, zero-point energy. A member may never have been made. Each ion has the lowest form that any start reached. Other isomers weren't searched for, and may lie lower. Thresholds of attachment aren't checked against measurements."], "members": [{"member": "e⁻ + ScHEt2 → ScEt2 + H⁻ (X = H)", "note": "ScHEt2 has 2 further Sc–C contacts at a bonding distance (2.55 Å) and 2 further Sc–H contacts at a bonding distance (2.23 Å).", "ωB97M-V": 2.53, "PBE0-D3(BJ)": 2.5, "r²SCAN-D4": 2.52, "B2GP-PLYP-D3(BJ)": 2.68, "CCSD(T)": 2.63}, {"member": "e⁻ + ScEt3 → ScEt2 + C2H5⁻ (X = Et)", "note": "ScEt3 has 3 further Sc–C contacts at a bonding distance (2.54, 2.55, 2.56 Å) and 3 further Sc–H contacts at a bonding distance (2.23, 2.24, 2.25 Å).", "ωB97M-V": 3.16, "PBE0-D3(BJ)": 3.15, "r²SCAN-D4": 3.19, "B2GP-PLYP-D3(BJ)": 3.24, "CCSD(T)": 3.29}, {"member": "e⁻ + ScEt2(NH2) → ScEt2 + NH2⁻ (X = NH2, amido)", "note": "ScEt2(NH2) has 2 further Sc–C contacts at a bonding distance (2.56 Å) and 2 further Sc–H contacts at a bonding distance (2.25 Å).", "ωB97M-V": 3.79, "PBE0-D3(BJ)": 3.76, "r²SCAN-D4": 3.81, "B2GP-PLYP-D3(BJ)": 3.83, "CCSD(T)": 3.87}, {"member": "e⁻ + ScEt2(OH) → ScEt2 + OH⁻ (X = OH, hydroxo)", "note": "ScEt2(OH) has 2 further Sc–C contacts at a bonding distance (2.58 Å) and 2 further Sc–H contacts at a bonding distance (2.21 Å).", "ωB97M-V": 3.98, "PBE0-D3(BJ)": 3.91, "r²SCAN-D4": 4.0, "B2GP-PLYP-D3(BJ)": 4.0, "CCSD(T)": 4.09}], "agreement": {"margin": 0.05, "all methods": {"on_each_member's_sign": {"agree": 4, "disagree": 0}, "on_each_pair's_order": {"agree": 6, "disagree": 0}}, "PBE0-D3(BJ) against ωB97M-V": {"on_each_member's_sign": {"agree": 4, "disagree": 0}, "on_each_pair's_order": {"agree": 6, "disagree": 0}, "mean_difference": -0.035, "mean_absolute_difference_as_percent_of_the_mean_size": 1.0, "mean_absolute_difference_in_changes_between_members_as_percent_of_their_mean_size": 3.6}, "r²SCAN-D4 against ωB97M-V": {"on_each_member's_sign": {"agree": 4, "disagree": 0}, "on_each_pair's_order": {"agree": 6, "disagree": 0}, "mean_difference": 0.015, "mean_absolute_difference_as_percent_of_the_mean_size": 0.6, "mean_absolute_difference_in_changes_between_members_as_percent_of_their_mean_size": 2.4}, "B2GP-PLYP-D3(BJ) against ωB97M-V": {"on_each_member's_sign": {"agree": 4, "disagree": 0}, "on_each_pair's_order": {"agree": 6, "disagree": 0}, "mean_difference": 0.0725, "mean_absolute_difference_as_percent_of_the_mean_size": 2.2, "mean_absolute_difference_in_changes_between_members_as_percent_of_their_mean_size": 8.6}, "CCSD(T) against ωB97M-V": {"on_each_member's_sign": {"agree": 4, "disagree": 0}, "on_each_pair's_order": {"agree": 6, "disagree": 0}, "mean_difference": 0.105, "mean_absolute_difference_as_percent_of_the_mean_size": 3.1, "mean_absolute_difference_in_changes_between_members_as_percent_of_their_mean_size": 3.2}}}, {"quantity": "the threshold at 0 K of dissociative ionisation, in eV", "methods_and_checks": ["A threshold is the least energy that an electron has to bring for the parts at rest, with no barrier or resonance calculated, and a negative one means that the step gives out energy. Single points in PySCF, in a triple-zeta basis with diffuse functions (quadruple zeta for CCSD(T)), on ωB97X-D3(BJ) structures, with a shared spin–orbit shift and, unless the value is vertical, zero-point energy. A member may never have been made. Each ion has the lowest form that any start reached. Other isomers weren't searched for, and may lie lower. The check that follows covers only the members that are marked as within it. On 16 measured thresholds of dissociative ionisation (of halomethanes, three hydrides and three carbonyls), ωB97M-V is off by a mean of 0.25 eV (2.1%), which passes the limit of 3% that was set beforehand, as do its trends."], "members": [{"member": "e⁻ + ScHEt2 → ScEt2⁺ (rearranged) + H + 2 e⁻ (X = H)", "note": "ScHEt2 has 2 further Sc–C contacts at a bonding distance (2.55 Å) and 2 further Sc–H contacts at a bonding distance (2.23 Å). ScEt2⁺ has 2 new Sc–C contacts at a bonding distance (2.35 Å). So this value isn't comparable with an intact ion's.", "ωB97M-V": 8.54, "PBE0-D3(BJ)": 8.35, "r²SCAN-D4": 8.35, "B2GP-PLYP-D3(BJ)": 8.47, "CCSD(T)": 8.6}, {"member": "e⁻ + ScEt3 → ScEt2⁺ (rearranged) + C2H5 + 2 e⁻ (X = Et)", "note": "ScEt3 has 3 further Sc–C contacts at a bonding distance (2.54, 2.55, 2.56 Å) and 3 further Sc–H contacts at a bonding distance (2.23, 2.24, 2.25 Å). ScEt2⁺ has 2 new Sc–C contacts at a bonding distance (2.35 Å). So this value isn't comparable with an intact ion's.", "ωB97M-V": 8.17, "PBE0-D3(BJ)": 8.03, "r²SCAN-D4": 7.9, "B2GP-PLYP-D3(BJ)": 8.18, "CCSD(T)": 8.32}, {"member": "e⁻ + ScEt2(NH2) → ScEt2⁺ (rearranged) + NH2 + 2 e⁻ (X = NH2, amido)", "note": "ScEt2(NH2) has 2 further Sc–C contacts at a bonding distance (2.56 Å) and 2 further Sc–H contacts at a bonding distance (2.25 Å). ScEt2⁺ has 2 new Sc–C contacts at a bonding distance (2.35 Å). So this value isn't comparable with an intact ion's.", "ωB97M-V": 9.71, "PBE0-D3(BJ)": 9.57, "r²SCAN-D4": 9.49, "B2GP-PLYP-D3(BJ)": 9.75, "CCSD(T)": 9.85}, {"member": "e⁻ + ScEt2(OH) → ScEt2⁺ (rearranged) + OH + 2 e⁻ (X = OH, hydroxo)", "note": "ScEt2(OH) has 2 further Sc–C contacts at a bonding distance (2.58 Å) and 2 further Sc–H contacts at a bonding distance (2.21 Å). ScEt2⁺ has 2 new Sc–C contacts at a bonding distance (2.35 Å). So this value isn't comparable with an intact ion's.", "ωB97M-V": 10.93, "PBE0-D3(BJ)": 10.76, "r²SCAN-D4": 10.76, "B2GP-PLYP-D3(BJ)": 11.01, "CCSD(T)": 11.12}], "agreement": {"margin": 0.05, "all methods": {"on_each_member's_sign": {"agree": 4, "disagree": 0}, "on_each_pair's_order": {"agree": 6, "disagree": 0}}, "PBE0-D3(BJ) against ωB97M-V": {"on_each_member's_sign": {"agree": 4, "disagree": 0}, "on_each_pair's_order": {"agree": 6, "disagree": 0}, "mean_difference": -0.16, "mean_absolute_difference_as_percent_of_the_mean_size": 1.7, "mean_absolute_difference_in_changes_between_members_as_percent_of_their_mean_size": 1.9}, "r²SCAN-D4 against ωB97M-V": {"on_each_member's_sign": {"agree": 4, "disagree": 0}, "on_each_pair's_order": {"agree": 6, "disagree": 0}, "mean_difference": -0.212, "mean_absolute_difference_as_percent_of_the_mean_size": 2.3, "mean_absolute_difference_in_changes_between_members_as_percent_of_their_mean_size": 3.5}, "B2GP-PLYP-D3(BJ) against ωB97M-V": {"on_each_member's_sign": {"agree": 4, "disagree": 0}, "on_each_pair's_order": {"agree": 6, "disagree": 0}, "mean_difference": 0.015, "mean_absolute_difference_as_percent_of_the_mean_size": 0.5, "mean_absolute_difference_in_changes_between_members_as_percent_of_their_mean_size": 5.1}, "CCSD(T) against ωB97M-V": {"on_each_member's_sign": {"agree": 4, "disagree": 0}, "on_each_pair's_order": {"agree": 6, "disagree": 0}, "mean_difference": 0.135, "mean_absolute_difference_as_percent_of_the_mean_size": 1.4, "mean_absolute_difference_in_changes_between_members_as_percent_of_their_mean_size": 4.2}}}, {"quantity": "the threshold at 0 K of dissociative attachment, with the electron on what remains, in eV", "methods_and_checks": ["A threshold is the least energy that an electron has to bring for the parts at rest, with no barrier or resonance calculated, and a negative one means that the step gives out energy. Single points in PySCF, in a triple-zeta basis with diffuse functions (quadruple zeta for CCSD(T)), on ωB97X-D3(BJ) structures, with a shared spin–orbit shift and, unless the value is vertical, zero-point energy. A member may never have been made. Each ion has the lowest form that any start reached. Other isomers weren't searched for, and may lie lower. Thresholds of attachment aren't checked against measurements."], "members": [{"member": "e⁻ + ScHEt2 → ScEt2⁻ + H (X = H)", "note": "ScHEt2 has 2 further Sc–C contacts at a bonding distance (2.55 Å) and 2 further Sc–H contacts at a bonding distance (2.23 Å). In the reference determinant of CCSD(T), ScEt2⁻ is a mixture of spins (⟨S²⟩ is 0.40, against 0.00 for a pure singlet), which makes CCSD(T) less sure.", "ωB97M-V": 2.54, "PBE0-D3(BJ)": 2.42, "r²SCAN-D4": 2.47, "B2GP-PLYP-D3(BJ)": 2.41, "CCSD(T)": 2.39}, {"member": "e⁻ + ScEt3 → ScEt2⁻ + C2H5 (X = Et)", "note": "ScEt3 has 3 further Sc–C contacts at a bonding distance (2.54, 2.55, 2.56 Å) and 3 further Sc–H contacts at a bonding distance (2.23, 2.24, 2.25 Å). In the reference determinant of CCSD(T), ScEt2⁻ is a mixture of spins (⟨S²⟩ is 0.40, against 0.00 for a pure singlet), which makes CCSD(T) less sure.", "ωB97M-V": 2.16, "PBE0-D3(BJ)": 2.1, "r²SCAN-D4": 2.02, "B2GP-PLYP-D3(BJ)": 2.12, "CCSD(T)": 2.11}, {"member": "e⁻ + ScEt2(NH2) → ScEt2⁻ + NH2 (X = NH2, amido)", "note": "ScEt2(NH2) has 2 further Sc–C contacts at a bonding distance (2.56 Å) and 2 further Sc–H contacts at a bonding distance (2.25 Å). In the reference determinant of CCSD(T), ScEt2⁻ is a mixture of spins (⟨S²⟩ is 0.40, against 0.00 for a pure singlet), which makes CCSD(T) less sure.", "ωB97M-V": 3.71, "PBE0-D3(BJ)": 3.64, "r²SCAN-D4": 3.61, "B2GP-PLYP-D3(BJ)": 3.7, "CCSD(T)": 3.63}, {"member": "e⁻ + ScEt2(OH) → ScEt2⁻ + OH (X = OH, hydroxo)", "note": "ScEt2(OH) has 2 further Sc–C contacts at a bonding distance (2.58 Å) and 2 further Sc–H contacts at a bonding distance (2.21 Å). In the reference determinant of CCSD(T), ScEt2⁻ is a mixture of spins (⟨S²⟩ is 0.40, against 0.00 for a pure singlet), which makes CCSD(T) less sure.", "ωB97M-V": 4.93, "PBE0-D3(BJ)": 4.83, "r²SCAN-D4": 4.88, "B2GP-PLYP-D3(BJ)": 4.96, "CCSD(T)": 4.91}], "agreement": {"margin": 0.05, "all methods": {"on_each_member's_sign": {"agree": 4, "disagree": 0}, "on_each_pair's_order": {"agree": 6, "disagree": 0}}, "PBE0-D3(BJ) against ωB97M-V": {"on_each_member's_sign": {"agree": 4, "disagree": 0}, "on_each_pair's_order": {"agree": 6, "disagree": 0}, "mean_difference": -0.0875, "mean_absolute_difference_as_percent_of_the_mean_size": 2.6, "mean_absolute_difference_in_changes_between_members_as_percent_of_their_mean_size": 2.2}, "r²SCAN-D4 against ωB97M-V": {"on_each_member's_sign": {"agree": 4, "disagree": 0}, "on_each_pair's_order": {"agree": 6, "disagree": 0}, "mean_difference": -0.09, "mean_absolute_difference_as_percent_of_the_mean_size": 2.7, "mean_absolute_difference_in_changes_between_members_as_percent_of_their_mean_size": 3.2}, "B2GP-PLYP-D3(BJ) against ωB97M-V": {"on_each_member's_sign": {"agree": 4, "disagree": 0}, "on_each_pair's_order": {"agree": 6, "disagree": 0}, "mean_difference": -0.0375, "mean_absolute_difference_as_percent_of_the_mean_size": 1.6, "mean_absolute_difference_in_changes_between_members_as_percent_of_their_mean_size": 5.4}, "CCSD(T) against ωB97M-V": {"on_each_member's_sign": {"agree": 4, "disagree": 0}, "on_each_pair's_order": {"agree": 6, "disagree": 0}, "mean_difference": -0.075, "mean_absolute_difference_as_percent_of_the_mean_size": 2.2, "mean_absolute_difference_in_changes_between_members_as_percent_of_their_mean_size": 4.4}}}]}